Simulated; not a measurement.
{"formula": "LiLuF4", "space_group": "I4_1/a", "property": "the volume at which its energy is least, and the bulk modulus", "method": {"name": "AFQMC on the volume, starting from the crystal as relaxed in r²SCAN", "program": "Our DFT code; VASP 6.6.1", "in_general": "Auxiliary-field quantum Monte Carlo (AFQMC), without a constraint, in a supercell of up to 168 electrons, carried to the infinite crystal by Hartree–Fock and the random-phase approximation (RPA). It takes three volumes, without vibrations. For twelve simple crystals its volumes lay 0.9% above the measurements in Goldzak et al. (2022) on average, and r²SCAN's 1.2%. Its bulk moduli missed by 2% (at most 8%), and r²SCAN's by 3%. Our DFT code does the random walk, with harder atomic datasets than a ground state's, at their own cutoff. VASP gives Hartree–Fock and the RPA. Our own scripts choose the supercells, extrapolate in the basis and the k-mesh, and add the parts."}, "notes": ["Our DFT code calculated the energy by auxiliary-field quantum Monte Carlo (AFQMC) at 10.35, 11.43 and 12.64 Å³ per atom, in a supercell of 12 atoms at one k-point, with a basis made from PBEsol's orbitals. VASP carried it to the infinite crystal by the random-phase approximation (RPA) on Hartree–Fock orbitals. The cell's shape changes as it does under a slight pressure in r²SCAN. At each volume, r²SCAN relaxed the atoms."], "caution": "Some of these results are doubtful; see the notes after them.", "structure": {"origin_choice": 2, "cell": {"a": 5.11, "c": 10.509}, "sites": [["Li", "4a", 0, 0.25, 0.125], ["Lu", "4b", 0, 0.25, 0.625], ["F", "16f", 0.1664, 0.033, 0.7943]], "relaxed_in": "r²SCAN", "starting_structure": "a guess, made by putting other elements into another crystal's structure, and relaxing or resizing it with learned potentials"}, "values": {"volume_by_AFQMC_in_Å³_per_atom": null, "correction_by_AFQMC_to_the_volume_in_%": null, "bulk_modulus_by_AFQMC_in_GPa": null}, "notes_on_the_results": {"notes": ["Volume by AFQMC: no value, since in so soft a crystal the energies' error would move it by over 4%. The three energies give 11.6 ± 0.7 Å³ per atom and a bulk modulus of 91 ± 21 GPa, which are too unsure to count as values.", "From the smallest volume to the largest, AFQMC's energy changes by −27 meV per atom, and r²SCAN's by −6. Of AFQMC's, Hartree–Fock gives −65, the RPA's correlation 42 and the walk −4.", "VASP has no atomic dataset for Lu that is made for empty states. In our tests of the RPA with its ordinary ones for Lu and Th, two programs differed more than usual, and the error allows for that."], "on_the_method": {"caveats": ["VASP has no atomic dataset for Lu that is made for empty states. In our tests of the RPA with its ordinary ones for Lu and Th, two programs differed more than usual, and the error allows for that."]}}, "run_times": {"this_calculation": ["Our DFT code, PBEsol ground state (12 atoms, 3×3×3 k-mesh): 12 s on 4 vCPUs (Intel Xeon).", "Our DFT code, r²SCAN relaxation in a fixed cell, 5 runs (12 atoms, 300 k-points): from 10 s (3 steps) to 25 s (4 steps) on 16 vCPUs, summing to 72 s.", "Our DFT code, free-projection AFQMC energy with its PBEsol orbitals, 3 runs (12 atoms, 1 k-point, 104 correlated electrons, 338 orbitals): from 23 min (statistical error of 1.0 meV per atom) to 36 min (statistical error of 0.9 meV per atom) on 32 vCPUs, summing to 88 min."]}}